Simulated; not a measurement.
{"material": "amorphous Ga₀.₈Si₀.₂O₁.₁₆N₀.₂₉ on monolayer MoTe₂", "family": "amorphous insulators on monolayer channels", "design": {"channel": "MoTe2", "host": "Ga", "guest": "Si", "share": 0.2, "nitrogen": 0.2}, "what": "one periodic stack of amorphous Ga₀.₈Si₀.₂O₁.₁₆N₀.₂₉ and monolayer MoTe₂, with two interfaces", "formula": "Ga56Mo12H8N22O83Si14Te24", "method": "A stack is periodic, with one perfect trigonal prismatic sheet of 12 formula units between the two faces of a film of the insulator. The film was melted and quenched alone by the learned potential PET-MAD, with every mass set to 25 u, and four hydrogens on each face, which extra anions balance (two H₂O in an oxide). Restraints kept it within 21 Å, the anions apart, and each hydrogen on an anion near its face. That potential, with D3's dispersion, laid the sheet on the film and set the stack's height. Then r²SCAN+rVV10 relaxed its atoms for up to about eight steps at Γ, and r²SCAN at one other k-point lined up the sheet and the film's middle by the potentials at their atoms. The insulator's edges are medians over 6 cells of the glass alone, which PET-MAD quenched and r²SCAN relaxed. They are from PBE0 with 1/ε∞ of exact exchange, in one snapshot of PET-MAD's zero-point and 300 K vibrations. The sheet is cut from the 2H crystal, as r²SCAN+rVV10 relaxes that. Its edges are the free sheet's in HSE06, each moved as spin–orbit coupling moves r²SCAN's. The code is our DFT code, but for the crystal, the spin–orbit shifts and the glass's ε∞, which are VASP's.", "check_against_measurements": {"summary": "This method failed its check, against 20 barriers for holes by photoemission on MoS₂ and WS₂ of one or more layers. A change of insulator was 1.31 eV off (root mean square), where 0.5 was allowed and predicting no change gives 1.28. The values were 1.0 eV off, and the worst, one each of TiO₂ and ZnO, 2.5 eV. Three changes of channel on silica were 0.95 eV off, against 0.57. Six conduction edges by internal photoemission were from 0.4 eV too low to 1.4 eV too high. These figures are from before hydrogen was tethered to the anions in the melt. The channel's gap, which the barrier for electrons subtracts, is unchecked, as are the density, the permittivity and the bonds.", "properties": {}}, "caveats": ["The barriers rest on the dipoles of the film's faces, which the potential and the assumed amount of hydrogen set, and the standard errors leave that out. The potential feels no long-range field, and nothing keeps a film unpolarised. So a stack's barriers are for the film's middle, between faces whose own can differ by 2 eV. An insulator that is grown on a sheet may meet it quite differently, and its screening of the sheet's gap isn't included.", "A stack has a gap if r²SCAN gives it over 0.3 eV at its one k-point. The others are averaged in, and the mean is unsound if they are the majority.", "By our own rule, a cell is partly crystallised if its cations' strongest Bragg peak is over half a perfect crystal's. Glassy ones have 0.15 to 0.4 of it, and some lie between.", "The hybrid's gaps of these glasses can miss those of real films by about 2 eV either way. Silica's is 9.9 eV against a measured 8.9 (Afanas'ev and Stesmans, 2000).", "The quick quench leaves defects in some films, such as molecules of water, or silicon with under four anions."], "this_stack": {"electron_barrier_ev": 0.108, "hole_barrier_ev": 2.866, "r2scan_gap_at_one_k_point_ev": 1.443}, "mean_of_all_stacks": {"electron_barrier_ev": -0.237, "hole_barrier_ev": 3.215, "percent_with_a_gap": 93.75}, "partly_crystallised": false, "strongest_bragg_peak_of_the_cations": 0.178, "closest_pair_across_without_hydrogen": {"atoms": "Te–O", "angstrom": 2.98}, "hydrogens_on_no_anion": 0, "oxygens_with_two_or_more_hydrogens": 0, "silicons_with_under_four_anions": 0, "quench_ps": 15.0, "structure_from_learned_potential": {"lattice_angstrom": [[12.271, 0.0, 0.0], [-6.135, 10.627, 0.0], [0.0, 0.0, 27.144]], "sites_fractional": [["Mo", 0.1733, 0.6658, 0.0548], ["Te", 0.8391, 0.3328, 0.9887], ["Te", 0.8404, 0.3334, 0.1216], ["Mo", 0.3409, 0.9991, 0.0557], ["Te", 0.0054, 0.666, 0.9893], ["Te", 0.0071, 0.665, 0.1209], ["Mo", 0.1735, 0.1674, 0.0555], ["Te", 0.8397, 0.8331, 0.9894], ["Te", 0.8383, 0.832, 0.1225], ["Mo", 0.3404, 0.5008, 0.0548], ["Te", 0.0046, 0.1647, 0.9899], ["Te", 0.0069, 0.1674, 0.1215], ["Mo", 0.5074, 0.8325, 0.0548], ["Te", 0.1729, 0.4995, 0.9881], ["Te", 0.1744, 0.5008, 0.1213], ["Mo", 0.506, 0.3324, 0.0555], ["Te", 0.1722, 0.9969, 0.991], ["Te", 0.1732, 0.0007, 0.1212], ["Mo", 0.6728, 0.6664, 0.0553], ["Te", 0.3405, 0.3333, 0.9887], ["Te", 0.3398, 0.3343, 0.1212], ["Mo", 0.8391, 0.9991, 0.0563], ["Te", 0.5072, 0.6663, 0.9883], ["Te", 0.5067, 0.6665, 0.1213], ["Mo", 0.673, 0.1669, 0.0559], ["Te", 0.3403, 0.8327, 0.9886], ["Te", 0.341, 0.8311, 0.1204], ["Mo", 0.8393, 0.499, 0.0553], ["Te", 0.5064, 0.1657, 0.9893], ["Te", 0.5058, 0.1658, 0.1221], ["Mo", 0.0048, 0.8317, 0.0564], ["Te", 0.6726, 0.499, 0.9892], ["Te", 0.6728, 0.4998, 0.1215], ["Mo", 0.0066, 0.334, 0.0553], ["Te", 0.6738, 0.0008, 0.9899], ["Te", 0.6717, 0.999, 0.1218], ["Ga", 0.2999, 0.6499, 0.2805], ["Ga", 0.3065, 0.6532, 0.8337], ["O", 0.2019, 0.8873, 0.298], ["Ga", 0.5774, 0.6071, 0.672], ["Ga", 0.883, 0.6112, 0.4144], ["O", 0.8968, 0.749, 0.5769], ["Ga", 0.5195, 0.2178, 0.8046], ["Si", 0.4845, 0.9967, 0.7496], ["O", 0.3421, 0.7019, 0.7574], ["O", 0.5166, 0.3444, 0.7696], ["N", 0.1356, 0.6187, 0.2732], ["O", 0.6453, 0.8317, 0.7795], ["Ga", 0.0872, 0.7337, 0.2582], ["O", 0.8006, 0.1622, 0.7981], ["N", 0.9039, 0.6628, 0.2482], ["O", 0.1481, 0.8985, 0.6319], ["Ga", 0.0125, 0.4297, 0.8469], ["O", 0.0418, 0.6986, 0.7814], ["Ga", 0.3035, 0.247, 0.841], ["O", 0.3463, 0.102, 0.2655], ["O", 0.4943, 0.241, 0.5972], ["O", 0.6221, 0.2322, 0.8535], ["O", 0.9123, 0.4153, 0.6671], ["O", 0.685, 0.9165, 0.3707], ["O", 0.7939, 0.9577, 0.7043], ["N", 0.7054, 0.003, 0.8745], ["Ga", 0.9509, 0.5498, 0.7392], ["Ga", 0.8755, 0.1088, 0.8525], ["O", 0.5175, 0.9707, 0.806], ["Ga", 0.3207, 0.5515, 0.3898], ["Ga", 0.8446, 0.3458, 0.3656], ["O", 0.5004, 0.6459, 0.3777], ["Ga", 0.1809, 0.0122, 0.4171], ["O", 0.4886, 0.9668, 0.3856], ["O", 0.2732, 0.5608, 0.6664], ["Ga", 0.3408, 0.8601, 0.4214], ["Ga", 0.824, 0.0846, 0.3769], ["O", 0.747, 0.723, 0.6684], ["Si", 0.3607, 0.617, 0.7163], ["Si", 0.5939, 0.1145, 0.3954], ["O", 0.8079, 0.2921, 0.5106], ["Ga", 0.1301, 0.563, 0.5598], ["Ga", 0.8215, 0.5564, 0.306], ["O", 0.2431, 0.7067, 0.6015], ["O", 0.8777, 0.9646, 0.5043], ["Ga", 0.0626, 0.4848, 0.314], ["Ga", 0.6204, 0.8683, 0.7148], ["Si", 0.228, 0.0299, 0.3085], ["O", 0.8677, 0.4366, 0.3069], ["Si", 0.0441, 0.6708, 0.4866], ["O", 0.4563, 0.7252, 0.8614], ["N", 0.2021, 0.413, 0.4272], ["Ga", 0.6318, 0.6121, 0.3734], ["Si", 0.7396, 0.9249, 0.5248], ["N", 0.3213, 0.9222, 0.7344], ["O", 0.604, 0.5647, 0.736], ["O", 0.1774, 0.1737, 0.5941], ["O", 0.4175, 0.4169, 0.8431], ["O", 0.871, 0.8006, 0.7703], ["O", 0.2574, 0.5257, 0.3262], ["N", 0.0386, 0.812, 0.8628], ["N", 0.0109, 0.5875, 0.6004], ["O", 0.4753, 0.9635, 0.2389], ["Ga", 0.3195, 0.9382, 0.2381], ["O", 0.0544, 0.7112, 0.4298], ["O", 0.0322, 0.2725, 0.7583], ["O", 0.1174, 0.9942, 0.7676], ["O", 0.9273, 0.4054, 0.777], ["Ga", 0.2196, 0.1578, 0.5279], ["Ga", 0.312, 0.9601, 0.6602], ["O", 0.8268, 0.2041, 0.707], ["Ga", 0.8871, 0.8034, 0.3646], ["Ga", 0.4002, 0.8293, 0.5799], ["N", 0.8827, 0.5848, 0.4942], ["Si", 0.0737, 0.2987, 0.3942], ["O", 0.0229, 0.9638, 0.3778], ["O", 0.3506, 0.4958, 0.7467], ["N", 0.4361, 0.9663, 0.6205], ["N", 0.0018, 0.3608, 0.3593], ["Ga", 0.9934, 0.1039, 0.4729], ["Ga", 0.8237, 0.6823, 0.723], ["O", 0.5674, 0.1294, 0.5364], ["O", 0.0012, 0.5666, 0.8681], ["O", 0.4478, 0.7989, 0.31], ["Ga", 0.1327, 0.6039, 0.6516], ["O", 0.115, 0.0534, 0.2912], ["N", 0.8952, 0.0498, 0.3202], ["Ga", 0.5606, 0.1287, 0.6079], ["O", 0.4469, 0.7005, 0.5737], ["O", 0.622, 0.8273, 0.4904], ["O", 0.6315, 0.5966, 0.5185], ["Ga", 0.925, 0.0817, 0.664], ["O", 0.532, 0.1452, 0.7469], ["O", 0.1177, 0.5943, 0.4962], ["O", 0.2258, 0.261, 0.7839], ["Ga", 0.0511, 0.76, 0.5935], ["Ga", 0.4735, 0.4695, 0.7818], ["O", 0.9345, 0.685, 0.3475], ["N", 0.6576, 0.8971, 0.2505], ["Ga", 0.4795, 0.2187, 0.5286], ["O", 0.7266, 0.166, 0.363], ["Ga", 0.2805, 0.0518, 0.7518], ["Ga", 0.0745, 0.1271, 0.7637], ["N", 0.2672, 0.942, 0.4473], ["Si", 0.6933, 0.1494, 0.5071], ["O", 0.9625, 0.9728, 0.6293], ["Ga", 0.7833, 0.6152, 0.5376], ["O", 0.7282, 0.4898, 0.585], ["Si", 0.2668, 0.9222, 0.5089], ["Si", 0.8535, 0.2667, 0.6515], ["Ga", 0.5155, 0.8113, 0.3737], ["Si", 0.895, 0.2649, 0.7588], ["O", 0.1201, 0.6181, 0.7163], ["Ga", 0.5653, 0.4064, 0.615], ["Si", 0.0383, 0.0801, 0.3353], ["O", 0.3592, 0.7271, 0.4083], ["Ga", 0.5111, 0.4471, 0.4824], ["Ga", 0.8164, 0.9154, 0.7698], ["O", 0.2889, 0.0946, 0.6839], ["O", 0.3482, 0.1311, 0.8129], ["Ga", 0.5838, 0.8674, 0.8381], ["Si", 0.5032, 0.8493, 0.2533], ["Ga", 0.0898, 0.2704, 0.5845], ["O", 0.0756, 0.1262, 0.6961], ["Ga", 0.6506, 0.4292, 0.7312], ["O", 0.6422, 0.1168, 0.451], ["O", 0.2766, 0.0837, 0.3619], ["O", 0.5414, 0.4593, 0.4148], ["O", 0.3791, 0.2886, 0.5094], ["Ga", 0.7475, 0.9005, 0.3058], ["O", 0.4089, 0.5255, 0.4935], ["O", 0.7176, 0.8511, 0.5777], ["O", 0.6688, 0.4125, 0.6679], ["Ga", 0.7785, 0.4074, 0.4819], ["O", 0.661, 0.4949, 0.3331], ["N", 0.1804, 0.1377, 0.8836], ["Ga", 0.3534, 0.5378, 0.6048], ["O", 0.5422, 0.2083, 0.3822], ["O", 0.1171, 0.803, 0.5245], ["O", 0.73, 0.0524, 0.531], ["O", 0.1787, 0.8363, 0.2055], ["O", 0.2261, 0.7522, 0.832], ["O", 0.6071, 0.3583, 0.4927], ["O", 0.7241, 0.2201, 0.6228], ["O", 0.553, 0.9627, 0.7076], ["O", 0.5046, 0.7052, 0.6926], ["Ga", 0.6605, 0.1122, 0.8443], ["Ga", 0.6206, 0.3785, 0.3881], ["Ga", 0.8278, 0.8253, 0.6133], ["Ga", 0.0069, 0.9048, 0.8177], ["Ga", 0.217, 0.7579, 0.7585], ["N", 0.4771, 0.4948, 0.6248], ["Ga", 0.8441, 0.5055, 0.6342], ["Ga", 0.2303, 0.4197, 0.4947], ["N", 0.9504, 0.2195, 0.6252], ["O", 0.9184, 0.6383, 0.683], ["O", 0.2994, 0.0536, 0.5366], ["O", 0.4027, 0.7184, 0.2257], ["O", 0.1249, 0.2188, 0.3591], ["N", 0.9438, 0.0265, 0.8125], ["Ga", 0.5348, 0.6779, 0.5217], ["Si", 0.0708, 0.7014, 0.8412], ["N", 0.7887, 0.4276, 0.4104], ["N", 0.1987, 0.4504, 0.5657], ["N", 0.9462, 0.1778, 0.4253], ["O", 0.7507, 0.7553, 0.3229], ["O", 0.7826, 0.6923, 0.4137], ["Ga", 0.1399, 0.0569, 0.6473], ["O", 0.1108, 0.2401, 0.516], ["O", 0.7976, 0.5344, 0.7613], ["O", 0.1326, 0.0753, 0.4688], ["Ga", 0.1927, 0.391, 0.7848], ["N", 0.9536, 0.2732, 0.8785], ["O", 0.36, 0.8659, 0.5173], ["N", 0.1815, 0.4904, 0.8306], ["H", 0.8828, 0.6184, 0.2149], ["H", 0.8797, 0.7308, 0.2456], ["H", 0.4295, 0.1525, 0.2795], ["H", 0.711, 0.9757, 0.2304], ["H", 0.0274, 0.2919, 0.901], ["H", 0.2104, 0.0841, 0.9008], ["H", 0.1538, 0.1778, 0.9101], ["H", 0.0505, 0.8402, 0.8982]]}, "structure_after_r2scan": {"lattice_angstrom": [[12.271, 0.0, 0.0], [-6.135, 10.627, 0.0], [0.0, 0.0, 27.144]], "sites_fractional": [["Mo", 0.1662, 0.6493, 0.0557], ["Te", 0.8296, 0.3132, 0.9885], ["Te", 0.8323, 0.3139, 0.1227], ["Mo", 0.3349, 0.9794, 0.0559], ["Te", 0.9975, 0.6469, 0.9903], ["Te", 0.9981, 0.6452, 0.1216], ["Mo", 0.1661, 0.1515, 0.0551], ["Te", 0.8318, 0.8137, 0.9892], ["Te", 0.8302, 0.8126, 0.1231], ["Mo", 0.3344, 0.4808, 0.055], ["Te", 0.9961, 0.1451, 0.9895], ["Te", 0.9988, 0.1482, 0.1219], ["Mo", 0.4969, 0.8098, 0.0555], ["Te", 0.1652, 0.4814, 0.9896], ["Te", 0.1656, 0.4802, 0.1209], ["Mo", 0.4957, 0.3113, 0.0554], ["Te", 0.1653, 0.9787, 0.9921], ["Te", 0.1661, 0.9841, 0.1206], ["Mo", 0.6649, 0.6481, 0.0554], ["Te", 0.333, 0.315, 0.9883], ["Te", 0.3317, 0.3146, 0.1221], ["Mo", 0.8329, 0.9791, 0.0563], ["Te", 0.4996, 0.6469, 0.988], ["Te", 0.4986, 0.6457, 0.1224], ["Mo", 0.6652, 0.1497, 0.0562], ["Te", 0.3328, 0.8132, 0.9885], ["Te", 0.3338, 0.8125, 0.1215], ["Mo", 0.8315, 0.4783, 0.0556], ["Te", 0.4986, 0.1463, 0.9889], ["Te", 0.4978, 0.1471, 0.1226], ["Mo", 0.9954, 0.8117, 0.0567], ["Te", 0.6645, 0.4795, 0.9895], ["Te", 0.6641, 0.4796, 0.1211], ["Mo", 0.9955, 0.3125, 0.0551], ["Te", 0.6645, 0.9801, 0.9912], ["Te", 0.6641, 0.9798, 0.1212], ["Ga", 0.3004, 0.6564, 0.2841], ["Ga", 0.3075, 0.6574, 0.8326], ["O", 0.197, 0.8879, 0.2953], ["Ga", 0.5777, 0.6155, 0.67], ["Ga", 0.8827, 0.6134, 0.4148], ["O", 0.8979, 0.7612, 0.5704], ["Ga", 0.5358, 0.2271, 0.8035], ["Si", 0.4865, 0.9971, 0.7494], ["O", 0.3398, 0.7041, 0.7561], ["O", 0.5593, 0.3753, 0.7797], ["N", 0.1353, 0.6215, 0.275], ["O", 0.6567, 0.8314, 0.7814], ["Ga", 0.0854, 0.7325, 0.256], ["O", 0.7989, 0.1579, 0.7997], ["N", 0.9013, 0.6617, 0.2476], ["O", 0.1493, 0.9031, 0.6316], ["Ga", 0.0145, 0.434, 0.8489], ["O", 0.0485, 0.6927, 0.783], ["Ga", 0.3069, 0.2488, 0.8393], ["O", 0.3405, 0.1015, 0.2631], ["O", 0.4968, 0.2465, 0.5978], ["O", 0.6282, 0.2307, 0.8543], ["O", 0.9061, 0.4235, 0.6724], ["O", 0.6878, 0.9187, 0.3724], ["O", 0.8036, 0.9713, 0.7092], ["N", 0.7058, 0.9992, 0.8758], ["Ga", 0.9605, 0.5418, 0.7403], ["Ga", 0.8751, 0.1097, 0.8541], ["O", 0.5185, 0.9682, 0.8056], ["Ga", 0.3239, 0.5577, 0.3934], ["Ga", 0.8433, 0.3469, 0.3663], ["O", 0.5021, 0.6489, 0.3775], ["Ga", 0.1819, 0.0103, 0.4168], ["O", 0.4941, 0.9688, 0.393], ["O", 0.2769, 0.5677, 0.6652], ["Ga", 0.3549, 0.8645, 0.4341], ["Ga", 0.8247, 0.0874, 0.3775], ["O", 0.7441, 0.7346, 0.6629], ["Si", 0.363, 0.6209, 0.7158], ["Si", 0.5959, 0.119, 0.397], ["O", 0.8119, 0.3019, 0.5141], ["Ga", 0.1321, 0.5671, 0.5559], ["Ga", 0.8216, 0.5583, 0.3058], ["O", 0.2462, 0.7116, 0.5984], ["O", 0.8742, 0.9645, 0.5012], ["Ga", 0.0623, 0.4893, 0.316], ["Ga", 0.6311, 0.8743, 0.7182], ["Si", 0.2263, 0.0303, 0.3073], ["O", 0.8676, 0.4384, 0.3079], ["Si", 0.0455, 0.6819, 0.487], ["O", 0.4587, 0.7181, 0.8581], ["N", 0.2016, 0.4142, 0.4279], ["Ga", 0.6323, 0.6147, 0.3729], ["Si", 0.7373, 0.9297, 0.5213], ["N", 0.3236, 0.926, 0.7339], ["O", 0.5956, 0.5639, 0.733], ["O", 0.1779, 0.1785, 0.5947], ["O", 0.4113, 0.4183, 0.8421], ["O", 0.8913, 0.8107, 0.7586], ["O", 0.2562, 0.5345, 0.3308], ["N", 0.0491, 0.8195, 0.8672], ["N", 0.0129, 0.5791, 0.5976], ["O", 0.4733, 0.9663, 0.2409], ["Ga", 0.317, 0.9377, 0.2364], ["O", 0.0515, 0.7264, 0.4308], ["O", 0.029, 0.2702, 0.7583], ["O", 0.1312, 0.0056, 0.7755], ["O", 0.9226, 0.402, 0.78], ["Ga", 0.219, 0.1613, 0.5282], ["Ga", 0.312, 0.9618, 0.6601], ["O", 0.8212, 0.2095, 0.7092], ["Ga", 0.888, 0.805, 0.3654], ["Ga", 0.4034, 0.8349, 0.5789], ["N", 0.8837, 0.5882, 0.4937], ["Si", 0.0738, 0.3013, 0.3946], ["O", 0.0223, 0.9655, 0.3789], ["O", 0.3497, 0.4974, 0.7458], ["N", 0.4379, 0.9716, 0.6198], ["N", 0.0007, 0.3622, 0.3599], ["Ga", 0.9954, 0.105, 0.472], ["Ga", 0.8507, 0.7097, 0.7081], ["O", 0.5702, 0.1346, 0.5375], ["O", 0.0077, 0.5733, 0.8698], ["O", 0.4485, 0.8064, 0.3135], ["Ga", 0.1402, 0.6086, 0.6482], ["O", 0.1129, 0.0551, 0.2917], ["N", 0.8958, 0.0527, 0.3213], ["Ga", 0.5635, 0.1354, 0.6086], ["O", 0.4479, 0.705, 0.5712], ["O", 0.6175, 0.8343, 0.4873], ["O", 0.6302, 0.6019, 0.5167], ["Ga", 0.9277, 0.0867, 0.666], ["O", 0.5336, 0.1462, 0.7459], ["O", 0.1226, 0.6066, 0.493], ["O", 0.2223, 0.2616, 0.7848], ["Ga", 0.0336, 0.7521, 0.6011], ["Ga", 0.4764, 0.4744, 0.7819], ["O", 0.9331, 0.6854, 0.3477], ["N", 0.6571, 0.9028, 0.2533], ["Ga", 0.4784, 0.2215, 0.5294], ["O", 0.7258, 0.167, 0.3633], ["Ga", 0.2866, 0.0577, 0.7511], ["Ga", 0.0728, 0.1251, 0.7642], ["N", 0.2702, 0.9469, 0.4491], ["Si", 0.6983, 0.1595, 0.5084], ["O", 0.9608, 0.9795, 0.6277], ["Ga", 0.7831, 0.6223, 0.5347], ["O", 0.7282, 0.4946, 0.5815], ["Si", 0.263, 0.9266, 0.5105], ["Si", 0.8548, 0.2752, 0.6546], ["Ga", 0.5179, 0.8153, 0.3765], ["Si", 0.8917, 0.2619, 0.7611], ["O", 0.1194, 0.6306, 0.7114], ["Ga", 0.5668, 0.4139, 0.6129], ["Si", 0.0385, 0.0821, 0.3363], ["O", 0.3681, 0.7299, 0.4155], ["Ga", 0.5101, 0.4492, 0.4817], ["Ga", 0.83, 0.9098, 0.7728], ["O", 0.2908, 0.0979, 0.6836], ["O", 0.3639, 0.1483, 0.8096], ["Ga", 0.5885, 0.8631, 0.8387], ["Si", 0.5027, 0.854, 0.2561], ["Ga", 0.0898, 0.2745, 0.5853], ["O", 0.078, 0.1235, 0.6971], ["Ga", 0.6609, 0.4506, 0.7289], ["O", 0.6517, 0.1352, 0.452], ["O", 0.2751, 0.0821, 0.361], ["O", 0.5418, 0.4612, 0.4147], ["O", 0.3785, 0.2942, 0.5112], ["Ga", 0.7481, 0.9031, 0.3072], ["O", 0.4081, 0.5294, 0.491], ["O", 0.7129, 0.8562, 0.5742], ["O", 0.6696, 0.4218, 0.6656], ["Ga", 0.7781, 0.4112, 0.4824], ["O", 0.6616, 0.4968, 0.3333], ["N", 0.1791, 0.1183, 0.8792], ["Ga", 0.3558, 0.5436, 0.6025], ["O", 0.5415, 0.2098, 0.3828], ["O", 0.1177, 0.8078, 0.5266], ["O", 0.7345, 0.06, 0.5299], ["O", 0.179, 0.8316, 0.2033], ["O", 0.2343, 0.7625, 0.8334], ["O", 0.6055, 0.3605, 0.4931], ["O", 0.7289, 0.231, 0.6232], ["O", 0.5539, 0.9595, 0.7079], ["O", 0.5075, 0.7118, 0.6939], ["Ga", 0.6564, 0.1045, 0.8459], ["Ga", 0.6205, 0.3805, 0.3878], ["Ga", 0.8277, 0.8346, 0.6075], ["Ga", 0.0606, 0.9623, 0.838], ["Ga", 0.2188, 0.7624, 0.7586], ["N", 0.4781, 0.5013, 0.623], ["Ga", 0.8423, 0.5042, 0.6302], ["Ga", 0.2298, 0.4191, 0.4948], ["N", 0.9573, 0.2318, 0.6301], ["O", 0.9291, 0.672, 0.6595], ["O", 0.3007, 0.0593, 0.5384], ["O", 0.4028, 0.7214, 0.2296], ["O", 0.1252, 0.221, 0.3601], ["N", 0.9501, 0.0294, 0.8167], ["Ga", 0.5335, 0.6829, 0.5181], ["Si", 0.0785, 0.7084, 0.8427], ["N", 0.7881, 0.4297, 0.4111], ["N", 0.2002, 0.4541, 0.5644], ["N", 0.9467, 0.1812, 0.4261], ["O", 0.7525, 0.7578, 0.3234], ["O", 0.7813, 0.6934, 0.4141], ["Ga", 0.1407, 0.0588, 0.6464], ["O", 0.1068, 0.24, 0.5168], ["O", 0.8227, 0.5604, 0.7435], ["O", 0.1351, 0.0784, 0.4686], ["Ga", 0.1912, 0.3924, 0.7838], ["N", 0.9598, 0.2761, 0.8777], ["O", 0.3628, 0.8729, 0.5155], ["N", 0.1776, 0.4985, 0.8251], ["H", 0.8784, 0.6151, 0.2147], ["H", 0.8768, 0.7295, 0.2442], ["H", 0.4245, 0.1638, 0.2731], ["H", 0.7097, 0.9766, 0.2308], ["H", 0.0201, 0.2926, 0.9061], ["H", 0.2192, 0.0875, 0.9046], ["H", 0.1291, 0.1481, 0.8998], ["H", 0.9907, 0.7868, 0.8968]]}, "definitions": "The barrier for holes is the channel's valence edge less the insulator's, and that for electrons is the insulator's conduction edge less the channel's. By our own rule, the glass's valence edge passes over one filled level for every 20 anions, which in oxides usually puts it 0.2 to 0.7 eV under the highest, and with nitrogen can put it further. Its conduction edge passes over up to as many empty levels that are spread over fewer than ten atoms.", "run_times": ["r²SCAN and HSE06 on the channel in our DFT code, 2 runs (3 to 12 atoms): 17 to 235 s each on 16 vCPUs (AMD EPYC, Intel Xeon).", "melt, quench and vibrations of the glass with PET-MAD, 6 runs (125 atoms): 1,916 to 2,799 s each on 4 vCPUs (AMD EPYC).", "r²SCAN relaxation of the glass in our DFT code, 6 runs (125 atoms): 270 to 774 s each on 16 vCPUs (AMD EPYC, Intel Xeon).", "levels of the glass in our DFT code, once with HSE06 and twice with dielectric-dependent PBE0, 6 runs (125 atoms): 382 to 780 s each on 16 vCPUs (AMD EPYC).", "melt and quench of the film with PET-MAD, 16 runs (183 atoms): 1,636 to 3,829 s each on 4 vCPUs (AMD EPYC, Intel Xeon).", "relaxation of the sheet on the film with PET-MAD and D3, 16 runs (219 atoms): 461 to 968 s each on 4 vCPUs (AMD EPYC, Intel Xeon).", "r²SCAN+rVV10 relaxation of the stack in our DFT code, 16 runs (219 atoms): 124 to 299 s each on 16 vCPUs (AMD EPYC, Intel Xeon)."]}